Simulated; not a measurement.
{"formula": "BaLaAgTeSe2", "space_group": "Cmcm", "property": "electric field gradients and quadrupole couplings", "method": {"name": "r²SCAN+rVV10", "program": "dft", "known_error": "In our tests on 74 crystals, 83 quadrupole couplings of various elements lay typically 10% from the measured ones, and within 25% four times in five, though small ones can be far off."}, "notes": ["The gradients are for atoms at rest. Vzz is the tensor's principal value of largest size. A coupling is the size of eQVzz/h, for the isotope's tabulated quadrupole moment Q (Stone, IAEA, INDC(NDS)-0833, 2021).", "Spin–orbit coupling is left out, which can move the gradients at and beside Te. In our tests it moved some heavy elements' by next to nothing, and Bi's in Bi₂Se₃ by over half.", "The remaining notes are on the crystal's structure and ground state.", "r²SCAN+rVV10 puts Cu's and Ag's filled d levels too high, so such a compound's gap is typically 0.6 to 1.1 eV too narrow, and can close.", "With spin–orbit coupling a gap in r²SCAN+rVV10 is usually too narrow, so it needn't be nearer the real one than the gap without."], "caution": "Some of these results are doubtful; see the notes after them.", "values": {"sites": {"Ag": {"Vzz_1e21_V_per_m2": 2.44, "asymmetry": 0.48}, "Ba": {"Vzz_1e21_V_per_m2": -4.64, "asymmetry": 0.22, "isotope": "137Ba", "quadrupole_coupling_size_MHz": 26.5, "highest_NQR_line_MHz": 13.3}, "La": {"Vzz_1e21_V_per_m2": 4.04, "asymmetry": 0.95, "Vzz_axis": "along c", "isotope": "139La", "quadrupole_coupling_size_MHz": 20.1, "highest_NQR_line_MHz": 3.89}, "Te": {"Vzz_1e21_V_per_m2": -14.5, "asymmetry": 0.19}, "Se": {"Vzz_1e21_V_per_m2": 12.4, "asymmetry": 0.12}}}, "structure": {"cell": {"a": 4.412, "b": 14.653, "c": 11.638}, "sites": [["Ag", "4c", 0, 0.4765, 0.25], ["Ba", "4c", 0, 0.7719, 0.25], ["La", "4a", 0, 0, 0], ["Te", "4c", 0, 0.0933, 0.25], ["Se", "8f", 0, 0.3677, 0.0677]], "relaxed_in": "r²SCAN+rVV10", "starting_structure": "a calculated one from the Open Quantum Materials Database"}, "ground_state": {"method": "r²SCAN+rVV10", "program": "dft", "energy_above_hull_meV_per_atom": 40, "magnetic_order": "none"}, "notes_on_the_results": {"notes": ["Where the asymmetry is near 1, Vzz's sign and axis say little."]}, "run_times": {"this_property": ["r²SCAN+rVV10 single point with electric field gradients (12 atoms, 120 k-points): 35 s on 4 vCPUs (AMD EPYC)."]}}